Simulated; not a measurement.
{"formula": "Fr2PuO4", "space_group": "I4/mmm", "property": "magnetic ground state among collinear orders", "method": {"name": "r²SCAN", "program": "dft", "known_error": "On compounds of Ce, Yb and the actinides in our tests, it told rightly whether a magnet has a net moment or is an antiferromagnet in 29 of 41, and gave moments to 30 of 43 that have no magnetic order."}, "notes": ["The moments are spins alone, and a site's is that within a sphere whose radius is about 0.4 of its atom's shortest bond.", "A label such as O1 counts that element's sites, in the structure's order.", "The values with spin–orbit coupling rest on a further run, with no atom moved and the spins started along c. All the others leave it out. A small change in an actinide's spin doesn't show that the coupling matters little.", "Nearly all the compounds of Fr from which the hull is built are copies of like elements' compounds, so a missing competing phase is likelier than usual.", "A partly filled 5f shell has several states in r²SCAN, and a calculation can end in one that is up to 0.1 eV per atom above the lowest, with another gap and another ranking of the magnetic orders.", "The moments on plutonium are the spins alone, without the orbital moment, which opposes the spin and is usually as large or larger. The real moments on plutonium, and their order, may be quite different, or they may vanish.", "r²SCAN puts the filled 5f levels of plutonium too high and the empty ones too low, so the real gap may be much wider than r²SCAN's, as it was by 1.5 to 2 eV in our tests of three dioxides.", "With spin–orbit coupling a gap in r²SCAN is usually too narrow, so it needn't be nearer the real one than the gap without."], "caution": "Some of these results are doubtful; see the notes after them.", "values": {"magnetic_order": "antiferromagnetic", "kind_of_order_is_decided_in_this_method": true, "net_moment_μB_per_formula_unit": 0.0, "site_moments_μB": {"Pu": [1.82, -1.82], "O1": [0.03, -0.03, 0.0], "O2": [0.1, -0.1]}, "with_spin_orbit": {"sizes_of_spin_moments_μB": {"Pu": 1.66}}, "without_it_on_the_same_k_points": {"sizes_of_spin_moments_μB": {"Pu": 1.82}}, "list_of_orders_from_another_structure_or_filling": [{"order": "the ground state's order (spins opposed in half of the Pu–Pu pairs at 4.41 Å and half at 8.33 Å)", "energy_meV_per_magnetic_atom": -47}, {"order": "spins opposed in all of the Pu–Pu pairs at 4.41 Å and half at 8.33 Å", "energy_meV_per_magnetic_atom": -15.6}, {"order": "parallel spins", "energy_meV_per_magnetic_atom": 0}, {"order": "spins opposed in none of the Pu–Pu pairs at 4.41 Å and all at 8.33 Å", "energy_meV_per_magnetic_atom": 0.0}]}, "structure": {"cell": {"a": 4.421, "c": 15.398}, "sites": [["Fr", "4e", 0, 0, 0.3483], ["Pu", "2a", 0, 0, 0], ["O", "4c", 0, 0.5, 0], ["O", "4e", 0, 0, 0.1213]], "relaxed_in": "r²SCAN", "starting_structure": "a guess, made by putting other elements into another crystal's structure, with its cell estimated from like compounds, by learned potentials and a fit to DFT's volumes"}, "ground_state": {"method": "r²SCAN", "program": "dft", "energy_above_hull_meV_per_atom": 0}, "notes_on_the_results": {"notes": ["By their coarse meshes of k-points, the list's energies can be several meV off.", "Spins are opposed in half of the Pu–Pu pairs at 4.42 Å and in all at 6.25 Å. The spins form alternating (101) layers, 4.2 Å apart. The pairs that O bridges at over 140° are Pu–O–Pu at 4.42 Å (180°), half opposed.", "This is the lowest state found from five collinear starts. The list's distances and energies, per Pu, are from rougher runs with fewer k-points, on the structure to which parallel spins first relaxed. With the two compared states relaxed and with the full k-points, this state lies 6.3 meV per Pu below parallel spins. The list leaves out the state without moments, which lies at +563. In the list, the states at 0 and 0.0 are metals.", "Parallel spins gain 50 meV per Pu by a distortion that changes the crystal's symmetry, to which an opposed order led, and the comparison allows for that. Much of that gain may come from another filling of the f orbitals, and not from the atoms' moves.", "In its magnetic order, a distortion strains the crystal by up to 0.4% and shifts atoms by up to 0.03 Å, which is averaged out in the structure that is given.", "The list is from before parallel spins gained 50 meV per Pu, so its differences hold much of that gain, and aren't couplings of the spins.", "A run with spin–orbit coupling can settle in several states, so it was started both afresh and from the saved density of a run without the coupling. The start from the density gives the values with the coupling, since it ended 79 meV per Pu atom below the fresh start, which had no gap, or one under 0.05 eV. A further start, from very small moments on Pu, ended no lower. These starts can't rule out a still lower state. Each run that read the density was on the DFT code, and its time includes a repeat of the run that saved it."]}}